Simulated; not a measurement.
{"series": "W(cyclo[CCHCHCHCHCH])* → W* + cyclo[CCHCHCHCHCH]* on tetragonal WSi₂(112)", "what_changes": "the layer that covers the face", "about": "These values are gathered from the members' own records, and the series may have further members that aren't given here. A pair of members is compared in the methods that have both. The methods disagree on it if two put it in opposite orders, each by more than any stated margin, and it's otherwise too close to tell if one is within that margin. Signs are counted likewise. A percentage is null where the mean size is within the margin. Agreement between methods doesn't show that they're right.", "quantities": [{"quantity": "the top above the reactants, in eV", "methods_and_checks": ["Plane-wave PAW DFT. rev-vdW-DF2 made the structures and vibrations, from starts that learned potentials proposed, and r²SCAN+rVV10, optB88-vdW and RPBE are single points on those structures. optB88-vdW is close kin to rev-vdW-DF2, so their agreement shows little. RPBE has no dispersion, so it binds large fragments too weakly, to the slab and to each other. A star marks what is adsorbed. Energies are electronic, with no zero-point energy unless they say so. PET-MAD ran with D3 dispersion. A covered cell keeps its whole layer, and no barrier to getting through that is counted. Against 15 barriers of small molecules on Ru, Rh, Ir and NiAl, derived from measurements (three are those of functionals that match molecular beams, one of them RPBE), the mean absolute error was 0.41 eV (46% of the mean size) in rev-vdW-DF2, 0.50 (55%) in r²SCAN+rVV10, 0.35 (39%) in optB88-vdW and 0.16 (18%) in RPBE. On average rev-vdW-DF2 put the 7 from the gas 0.56 eV (77%) too low, the 5 splittings on the surface 0.29 eV (31%) too low and the 3 recombinations 0.28 eV (22%) too high. In rev-vdW-DF2, 29 differences between them of over 0.2 eV (0.87 on average) were 58% off, and 86% had the right sign. So rev-vdW-DF2 missed our pass mark (0.2 eV and 25%, with differences under 50% off and 85% right in sign). RPBE met it. Trends between faces are barely tested. No measured case had a halogen, a precursor or a large ligand, or was on Mo or a silicide. That check is of clean faces. Among spectators only two values were checked, water's binding among O on Ru and CO's barrier to burning among O on Rh (with 0.44 of a layer, against the measured 0.5), and the mean absolute error was 0.18 eV (20% of the mean size) in rev-vdW-DF2, 0.33 (37%) in r²SCAN+rVV10, 0.18 (21%) in optB88-vdW and 0.27 (30%) in RPBE. These are too few for a pass."], "members": [{"member": "none", "note": "On the lowest proposed path DFT couldn't converge this step's saddle, so the barrier is only an estimate, which may be too high or too low.", "rev-vdW-DF2": 1.97, "r²SCAN+rVV10": 2.16, "optB88-vdW": 1.72, "RPBE": 1.47}, {"member": "Si*, 18 in the cell, or 14.5 a nm²", "note": "Its own record lists doubts. ", "rev-vdW-DF2": 0.97, "r²SCAN+rVV10": 0.73, "optB88-vdW": 0.81, "RPBE": 0.49}], "agreement": {"margin": 0.05, "all methods but RPBE": {"on_each_member's_sign": {"agree": 2, "disagree": 0}, "on_each_pair's_order": {"agree": 1, "disagree": 0}}, "all methods": {"on_each_member's_sign": {"agree": 2, "disagree": 0}, "on_each_pair's_order": {"agree": 1, "disagree": 0}}, "r²SCAN+rVV10 against rev-vdW-DF2": {"on_each_member's_sign": {"agree": 2, "disagree": 0}, "on_each_pair's_order": {"agree": 1, "disagree": 0}, "mean_difference": -0.025, "mean_absolute_difference_as_percent_of_the_mean_size": 14.6, "mean_absolute_difference_in_changes_between_members_as_percent_of_their_mean_size": 43.0}, "optB88-vdW against rev-vdW-DF2": {"on_each_member's_sign": {"agree": 2, "disagree": 0}, "on_each_pair's_order": {"agree": 1, "disagree": 0}, "mean_difference": -0.205, "mean_absolute_difference_as_percent_of_the_mean_size": 13.9, "mean_absolute_difference_in_changes_between_members_as_percent_of_their_mean_size": 9.0}, "RPBE against rev-vdW-DF2": {"on_each_member's_sign": {"agree": 2, "disagree": 0}, "on_each_pair's_order": {"agree": 1, "disagree": 0}, "mean_difference": -0.49, "mean_absolute_difference_as_percent_of_the_mean_size": 33.3, "mean_absolute_difference_in_changes_between_members_as_percent_of_their_mean_size": 2.0}}}]}